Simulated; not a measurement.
{"formula": "NaInSnS4", "space_group": "I-4", "property": "point defect", "of": {"defect": "S vacancy"}, "method": {"name": "HSE06 supercell at one k-point, with the atoms held where r²SCAN+rVV10 left them after a search in PBEsol, and corrected for its size", "program": "VASP 6.6.1, with our DFT code for the band gap and the permittivities, and pydefect 0.10.1 for the correction", "known_error": "Seven anion vacancies' levels were 0.5 eV from measured ones on average."}, "notes": ["Charges from +2 to −2 were calculated, in a supercell of 56 atoms whose images lie 12.8 Å apart. There, at one mean-value k-point, away from Γ, VASP relaxed 14 defect structures with PBEsol, and then, with r²SCAN+rVV10, the best at each charge that the defect held. A relaxation stops, often at its first step in the second functional, once it is predicted to gain under 4 meV more in the first or 8 meV in the second, and that gain is counted. One that runs out of steps may have up to 50 meV left. The size correction (after Kumagai and Oba) uses a static permittivity of 7.5 to 9.8 by axis.", "Only the nearest neighbours are listed, so longer bonds may be left out.", "The remaining notes are on the crystal's structure and ground state.", "The gap in r²SCAN+rVV10 is typically 20 to 30% too narrow, by our tests."], "caution": "Some of these results are doubtful; see the notes after them.", "structure": {"cell": {"a": 6.399, "c": 8.996}, "sites": [["Na", "2a", 0, 0, 0], ["In", "2c", 0, 0.5, 0.25], ["Sn", "2b", 0, 0, 0.5], ["S", "8g", 0.2242, 0.2227, 0.3563]], "relaxed_in": "r²SCAN+rVV10", "starting_structure": "a calculated one from the Alexandria database"}, "values": {"host_band_gap_eV": 3.17, "stable_charges": [2, 0, -2], "further_charges_may_be_stable": true, "transition_levels": [{"charges": "+2/0", "above_valence_band_eV": 1.22, "below_conduction_band_eV": 1.96}, {"charges": "0/-2", "above_valence_band_eV": 3.0, "below_conduction_band_eV": 0.17}]}, "ground_state": {"method": "r²SCAN+rVV10", "program": "our DFT code", "energy_above_hull_meV_per_atom": 81, "magnetic_order": "none"}, "notes_on_the_results": {"notes": ["VASP then ran HSE06 on five of the defect's structures and on the perfect cell, with the atoms held. Those are the states that were stable in r²SCAN or might become so, and the hybrid hasn't tested any other charge. The valence-band top is the perfect cell's highest level, moved by r²SCAN's step from its k-point to the true top, and the gap of 3.2 eV is HSE06's by our DFT code. These values leave out spin–orbit coupling, which hardly changes the ground state's gap.", "As the Fermi level rises through the gap, the defect's charge goes from +2 to 0, then −2. (+2/0) lies 1.22 eV above the valence-band top and 1.96 eV below the conduction-band bottom. It takes more than one electron at once (negative U), and there the charge +1 lies 0.51 eV higher. (0/−2) lies 3.00 eV above the valence-band top and 0.17 eV below the conduction-band bottom. It takes more than one electron at once, but there the charge −1 lies 0.01 eV higher, so near that a negative U isn't shown.", "Counting from the valence-band top, the study from r²SCAN+rVV10's energies, in the same gap, has (+2/0) at 1.15 eV; (0/−1) at 2.85 eV; (−1/−2) at 2.94 eV.", "At a charge of +2, one Sn atom nearby moves 1.4 Å away from the site, and then has 4 S at 2.35 to 2.68 Å. At a charge of 0, its nearest Sn (at first 2.40 Å away) moves about 0.25 Å inwards, its nearest In (at first 2.47 Å away) moves about 0.4 Å inwards, and its nearest Na (at first 2.82 Å away) moves about 0.15 Å outwards. At a charge of −2, its nearest Sn (at first 2.40 Å away) moves about 0.3 Å inwards, its nearest In (at first 2.47 Å away) moves about 0.35 Å inwards, and its nearest Na (at first 2.82 Å away) moves about 0.2 Å inwards.", "At a charge of 0 at least one starting structure didn't settle, or rearranged the whole cell, and is left out. That near the conduction-band bottom, and at so high a charge, (0/−2) may not lie in the gap at all, given the error of the correction for the cell's size.", "HSE06 often makes so wide a gap too narrow, by a few tenths of an eV or, in the widest, by over 2 eV, so levels may lie further from one edge or both than is given, and one just inside the true gap may be missed.", "The remaining notes are on the crystal's structure and ground state.", "The crystal lies 81 meV per atom above another structure of this formula, one from our own calculations in space group P2/m."]}, "run_times": {"this_property": ["Our DFT code, r²SCAN single point, 2 runs (7 atoms): 8 s (4×4×4 k-mesh) and 12 s (192 k-points) on 4 vCPUs (Intel Xeon).", "Our DFT code, r²SCAN single point with band energies, 3 runs (7 atoms): from 6 s (4×4×4 k-mesh, bands at 3 k-points) to 17 s (4×4×4 k-mesh, bands at 75 k-points) on 4 vCPUs (Intel Xeon), summing to 31 s.", "Our DFT code, HSE06 single point with band energies (7 atoms, 4×4×4 k-mesh, bands at 2 k-points): 33 s on 16 vCPUs (Intel Xeon).", "Our DFT code, r²SCAN DFPT Γ-point phonons, permittivity and Born charges with their ground state (7 atoms, 75 k-points, further k-points of its own for the field's response): 21 s on 16 vCPUs (Intel Xeon).", "pydefect, finite-size charge corrections, 18 runs: 2 to 3 s each on 4 vCPUs, summing to 41 s.", "Its runs, timed or not, include those on the perfect crystal, and the semilocal search for the defect's structures."]}}